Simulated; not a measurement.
{"film": "amorphous In–Ga–Zn oxide (In:Ga:Zn = 2:1:2)", "defect": "an oxygen vacancy", "method": "Plane-wave PAW DFT in VASP 6.6.1, with the potentials In_d, Ga_d_GW, Zn, O and H, at 450 eV, in a periodic amorphous cell of about 72 metal atoms, made self-consistent at the one k-point (¼, ¼, ¼). Each run begins with a rough one in PBEsol, which in a charged cell gives a BRMIX warning, as it starts from neutral atoms. Every run is a single point at a structure that r²SCAN relaxed in our DFT code, in a cell that a learned potential had quenched. A defect's structure is a minimum from a search about one site. It needn't be the lowest there, nor its charge the stable one. The cell has one defect for about 100 O, and a uniform background cancels any charge. Its O are matched to the perfect film's by the least movement, which also names any vacant site, and a distance from the defect is from the nearest of that site and its H. r²SCAN and LAK are meta-GGAs, and HSE06 is a screened hybrid. A hyperfine coupling, as ESR or ENDOR sees it, is between the cell's one unpaired electron and a nucleus, with the atoms at rest, scalar relativity and no spin–orbit coupling. It has an isotropic (Fermi contact) part and a dipolar one, and its principal values include both. The core's polarisation is included for O, and left out for the metals. The nuclear g-factors are 5.586 for ¹H, −0.758 for ¹⁷O, 1.231 for ¹¹⁵In, 1.344 for ⁶⁹Ga and 0.350 for ⁶⁷Zn, from PySCF's table. An atom's spin is that within its own sphere, so the atoms' spins add up to less than one, and H's small sphere holds only about 37% of a neutral H atom's. The spread is the share of the atoms over which the spin lies, by the participation ratio of their spins' sizes. The pattern's standard deviation is that in field of all the ESR lines together, resolved splittings included, from the couplings of all the cell's In, Ga and H, taken as those isotopes, over all directions, at a g of 2 and in a much greater field. It isn't one line's width, and where one nucleus gives most of it, ESR may see separate lines. In, Ga and Zn count as bonded to O within 2.65, 2.35 and 2.5 Å, and to H within 2.45, 2.2 and 2.25, and H to O within 1.3.", "film's_making": "The film is modelled by 7 cubic, periodic and stoichiometric cells of 161 atoms, with no surface and no hydrogen of their own. A learned potential cooled each from a melt, at 10 K/ps from 1,900 to 700 K, at no pressure. 1 more of this film's cells was dropped for beginning to crystallise. r²SCAN relaxed the cells to zero pressure, though a cube keeps a shear stress of about 1 GPa, and aged them: it put a vacancy (neutral, and +2) or a proton at each O, or a hydride beside each metal atom, relaxed, undid that and relaxed again, and kept any form that was over 0.04 eV lower with no O–O or metal–metal bond. A wider search can still find lower ones. A sputtered or ALD film isn't made so, and its structure may differ.", "known_errors": "Such a form is almost never the stable one, and many sites have none. Of about 2,100, 99% lay over the mean of the two neighbouring charges in HSE06, and a neutral H atom by 1.7 to 3.2 eV. In eight small radicals in r²SCAN, each element's largest principal values were on average within 3% of those of PySCF with all electrons. In another, whose spin lies in a p orbital of O, r²SCAN's isotropic part there was 50% too large, and HSE06's 4%. At a Zn with spin in its d shell, the core's term that is left out can exceed the isotropic coupling. In six defects' cells in r²SCAN, four k-points moved the largest isotropic coupling by at most 3%, though in three the gap closed, so a larger cell, which wasn't tried, might not hold the electron so. LAK's and HSE06's values are at r²SCAN's structure, and would differ at their own. No second code has repeated a film.", "lab_check": "Against the largest principal values at ten nuclei, of interstitial Zn in ZnSe, H in CaF₂, muonium in MgO and the radicals ZnH, GaO and InO, HSE06's median miss was 5%, with eight within 30%, which passes our bars of 15% and three quarters. r²SCAN's was 5%, and LAK's 6%. But the only Ga and In among them, in GaO and InO, were 46 and 68% too small in HSE06, 30 and 44% in r²SCAN, and 10 and 12% in LAK. We found no measured coupling of a vacancy, or in a film.", "series": "Hyperfine couplings: oxygen vacancies in amorphous In–Ga–Zn oxide (In:Ga:Zn = 2:1:2)", "cell": {"name": "cell 4, site 157", "atoms_with_no_defect": "In28 Ga14 Zn28 O91", "side_Å": 12.72, "film's_density_g/cm³": 6.03}, "charge": "+1", "metals_about_the_vacant_site_in_the_perfect_film": "InGa2", "atoms_within_4_Å_of_the_defect_or_described_below,_by_their_numbers_in_this_cell,_xyz_in_Å": "the vacant site: 0.00 0.00 0.00; Ga 29: 0.45 -0.04 1.51; Ga 35: 0.63 1.30 -1.42; O 106: -0.83 0.31 -1.99; In 21: -1.99 -1.16 -0.86; O 134: 2.25 0.43 -1.34; O 102: 0.45 2.64 -0.10; O 149: 1.44 -1.57 1.70; O 133: -1.20 -2.56 0.48; O 124: -0.94 -0.65 2.63; O 130: -3.06 0.03 0.62; O 87: 1.02 1.29 2.70; Zn 50: 2.63 -1.43 -1.61; Zn 67: -2.77 2.04 0.39; O 73: -1.03 -2.46 -2.27; Ga 41: 0.17 2.84 2.05; O 113: -1.63 2.57 1.84; Zn 53: 0.02 -3.01 1.98; Ga 36: -2.74 -0.46 2.39; O 123: -2.30 2.60 -1.45; O 125: 1.00 2.37 -2.93; Ga 39: -2.42 1.15 -2.88; Ga 32: 3.25 -1.60 1.57; In 12: -0.81 4.08 -1.06; In 1: 2.76 1.43 -3.56; In 19: 2.37 4.08 -0.22", "about_this_form": ["This form is a minimum in r²SCAN, but not in HSE06. Relaxing it in HSE06 in our DFT code led to another structure, with a move of 0.8 Å and a formation energy about 0.2 eV lower. All values here, HSE06's included, are at r²SCAN's structure.", "In r²SCAN this form's highest filled level lies over the conduction edge or within 0.6 eV of it, so in a larger cell the band may take its electrons."], "electrons": "one more than O²⁻, OH⁻, H⁻ and H₂ need", "spin's_spread": {"r²SCAN": 0.03, "LAK": 0.029, "HSE06": 0.025}, "atom_with_the_most_spin_in_its_sphere": {"r²SCAN": "Ga 29", "LAK": "Ga 29", "HSE06": "Ga 29"}, "nuclei,_which_are_any_H_and_the_atoms_with_the_most_spin_or_contact_density": [{"nucleus": "⁶⁹Ga of atom 29", "neighbours": "O at 1.83, 1.88 and 1.89 Å; nearest metal Zn at 2.84 Å", "from_the_defect_Å": 1.58, "in_the_perfect_film": "O at 1.78, 1.84, 1.85 and 1.86 Å; nearest metal Zn at 2.81 Å", "moved_from_there_Å": 0.22, "spin_in_s,_p_and_d": {"r²SCAN": "0.139 0.128 0.001", "LAK": "0.147 0.129 -0.001", "HSE06": "0.146 0.131 0.004"}, "isotropic_coupling_MHz": {"r²SCAN": 2706, "LAK": 2907, "HSE06": 2798}, "principal_values_MHz": {"r²SCAN": [2627, 2628, 2863], "LAK": [2822, 2823, 3077], "HSE06": [2715, 2716, 2962]}}, {"nucleus": "¹⁷O of atom 149", "neighbours_(and_how_many_O_each_metal_has)": "Ga at 1.81 Å (5 O), Ga at 1.83 Å (3 O), Zn at 2.04 Å (5 O)", "from_the_defect_Å": 2.73, "in_the_perfect_film": "Ga at 1.84 Å (5 O), Ga at 1.85 Å (4 O), Zn at 2.12 Å (5 O), Zn at 2.29 Å (5 O)", "moved_from_there_Å": 0.34, "spin_in_s,_p_and_d": {"r²SCAN": "0.006 0.049 0.000", "LAK": "0.006 0.054 0.000", "HSE06": "0.006 0.048 0.000"}, "isotropic_coupling_MHz": {"r²SCAN": -49.5, "LAK": -51.7, "HSE06": -50.4}, "principal_values_MHz": {"r²SCAN": [-39.2, -39.6, -69.8], "LAK": [-41.1, -41.4, -72.6], "HSE06": [-40.0, -40.5, -70.8]}}, {"nucleus": "¹⁷O of atom 87", "neighbours_(and_how_many_O_each_metal_has)": "Ga at 1.88 Å (3 O), Ga at 1.88 Å (5 O), Zn at 2.32 Å (5 O), In at 2.51 Å (5 O)", "from_the_defect_Å": 3.17, "in_the_perfect_film": "Ga at 1.84 Å (4 O), Ga at 1.88 Å (5 O), In at 2.38 Å (5 O)", "moved_from_there_Å": 0.11, "spin_in_s,_p_and_d": {"r²SCAN": "0.004 0.050 0.000", "LAK": "0.004 0.053 0.000", "HSE06": "0.004 0.051 0.000"}, "isotropic_coupling_MHz": {"r²SCAN": -33.7, "LAK": -36.1, "HSE06": -33.6}, "principal_values_MHz": {"r²SCAN": [-23.3, -23.6, -54.3], "LAK": [-25.8, -26.0, -56.5], "HSE06": [-22.7, -23.2, -54.8]}}, {"nucleus": "¹¹⁵In of atom 12", "neighbours": "O at 2.08, 2.13, 2.14, 2.14 and 2.16 Å; nearest metal Ga at 3.12 Å", "from_the_defect_Å": 4.3, "in_the_perfect_film": "O at 2.09, 2.11, 2.15, 2.15 and 2.15 Å; nearest metal Ga at 3.14 Å", "moved_from_there_Å": 0.05, "spin_in_s,_p_and_d": {"r²SCAN": "0.003 0.001 0.000", "LAK": "0.002 0.001 0.000", "HSE06": "0.003 0.001 0.000"}, "isotropic_coupling_MHz": {"r²SCAN": 84.7, "LAK": 67.5, "HSE06": 71.0}, "principal_values_MHz": {"r²SCAN": [83.2, 83.6, 87.4], "LAK": [65.8, 66.2, 70.4], "HSE06": [69.4, 69.8, 73.8]}}, {"nucleus": "⁶⁹Ga of atom 35", "neighbours": "O at 1.85, 1.86, 1.89 and 1.89 Å; nearest metal In at 3.02 Å", "from_the_defect_Å": 2.02, "in_the_perfect_film": "O at 1.90, 1.91, 1.91, 1.96 and 1.99 Å; nearest metal In at 3.05 Å", "moved_from_there_Å": 0.12, "spin_in_s,_p_and_d": {"r²SCAN": "-0.001 0.000 0.004", "LAK": "-0.002 -0.002 0.004", "HSE06": "0.000 0.001 0.005"}, "isotropic_coupling_MHz": {"r²SCAN": -12.0, "LAK": -31.2, "HSE06": -9.8}, "principal_values_MHz": {"r²SCAN": [-3.8, -15.9, -16.4], "LAK": [-22.7, -35.1, -35.8], "HSE06": [-0.3, -14.4, -14.9]}}, {"nucleus": "¹¹⁵In of atom 1", "neighbours": "O at 2.09, 2.12, 2.19, 2.24, 2.35 and 2.49 Å; nearest metal Zn at 2.97 Å", "from_the_defect_Å": 4.72, "in_the_perfect_film": "O at 2.10, 2.15, 2.22, 2.28, 2.30 and 2.36 Å; nearest metal Zn at 3.00 Å", "moved_from_there_Å": 0.06, "spin_in_s,_p_and_d": {"r²SCAN": "0.002 0.001 0.000", "LAK": "0.001 0.001 0.000", "HSE06": "0.001 0.000 0.000"}, "isotropic_coupling_MHz": {"r²SCAN": 51.6, "LAK": 36.8, "HSE06": 40.1}, "principal_values_MHz": {"r²SCAN": [50.8, 51.0, 53.1], "LAK": [35.9, 36.1, 38.5], "HSE06": [39.3, 39.5, 41.6]}}, {"nucleus": "¹¹⁵In of atom 19", "neighbours": "O at 2.04, 2.07, 2.09, 2.13 and 2.39 Å; nearest metal Zn at 3.04 Å", "from_the_defect_Å": 4.72, "in_the_perfect_film": "O at 2.06, 2.07, 2.11, 2.14 and 2.34 Å; nearest metal Zn at 3.00 Å", "moved_from_there_Å": 0.06, "spin_in_s,_p_and_d": {"r²SCAN": "0.001 0.000 0.000", "LAK": "0.001 0.000 0.000", "HSE06": "0.001 0.000 0.000"}, "isotropic_coupling_MHz": {"r²SCAN": 44.6, "LAK": 32.3, "HSE06": 36.5}, "principal_values_MHz": {"r²SCAN": [43.6, 43.9, 46.3], "LAK": [31.4, 31.6, 34.1], "HSE06": [35.5, 35.8, 38.2]}}], "ESR_pattern's_standard_deviation_mT": {"whole": {"r²SCAN": 109.2, "LAK": 116.7, "HSE06": 112.5}, "without_the_nucleus_that_adds_most": {"r²SCAN": 14.8, "LAK": 11.1, "HSE06": 11.7}}, "run_times": ["r²SCAN single point with spin, and hyperfine couplings, in VASP (160 atoms): 2,623 s on 16 vCPUs (AMD EPYC).", "LAK single point with spin, and hyperfine couplings, in VASP (160 atoms): 1,946 s on 16 vCPUs (Intel Xeon).", "HSE06 single point with spin, and hyperfine couplings, in VASP (160 atoms): 4,333 s on 32 vCPUs (AMD EPYC)."]}